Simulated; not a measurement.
{"formula": "RaSe2", "space_group": "C2/c", "property": "spin–orbit splittings at the band edges", "method": {"name": "r²SCAN with spin–orbit coupling", "program": "dft", "known_error": "In our tests on 11 semiconductors with no atom heavier than tellurium, r²SCAN's split-off energies were typically 5% under the measured ones (in Carrier and Wei, arXiv:cond-mat/0403409), while its gaps are usually too narrow, and its spin splittings have had only one test against measurement (Sakano et al., arXiv:1205.3005)."}, "notes": ["The bands, and so the gap, were made self-consistent with spin–orbit coupling, with no atom moved.", "The crystal has an inversion, which with time reversal keeps every level twofold, so no band's spins are split.", "Coordinates of k are in the reciprocal axes of the conventional cell.", "The remaining notes are on the crystal's structure and ground state.", "Nearly all the compounds of Ra from which the hull is built are copies of like elements' compounds, so a missing competing phase is likelier than usual.", "The gap in r²SCAN+rVV10 is typically 20 to 30% too narrow, by our tests."], "caution": "The crystal's structure or ground state is in some doubt; see the notes after the results.", "structure": {"cell": {"a": 9.928, "b": 5.023, "c": 9.644, "beta": 117.74}, "sites": [["Ra", "4e", 0, 0.1336, 0.25], ["Se", "8f", 0.1568, 0.3655, 0.0253]], "relaxed_in": "r²SCAN+rVV10", "starting_structure": "a guess, made by putting other elements into another crystal's structure, with its cell estimated from like compounds, by learned potentials and a fit to DFT's volumes"}, "values": {"r²SCAN_gap_without_the_coupling_eV": 1.15, "r²SCAN_gap_with_the_coupling_eV": 1.1, "valence_top_at": "zone-boundary point k = (0.5, 0.5, −0.5)", "conduction_bottom_at": "zone-boundary point k = (1, 0, 0)", "valence_spin_splitting_meV": 0, "valence_spin_splitting_coefficient_α_eV_Å": 0, "conduction_spin_splitting_meV": 0, "conduction_spin_splitting_coefficient_α_eV_Å": 0}, "ground_state": {"method": "r²SCAN+rVV10", "program": "dft", "energy_above_hull_meV_per_atom": 14, "magnetic_order": "none"}, "notes_on_the_results": {"notes": ["Without the coupling, neither edge is a threefold level that lies clear of the other bands, so no split-off energy is given.", "The remaining notes are on the crystal's structure and ground state.", "The crystal's relaxation moved far from the starting structure."]}, "run_times": {"this_property": ["r²SCAN single point, 2 runs (6 atoms): 10 s (192 k-points) and 13 s (60 k-points) on 4 vCPUs.", "r²SCAN single point with band energies, 2 runs (6 atoms, 60 k-points): 11 s (bands at 24 k-points) and 39 s (bands at 78 k-points) on 4 vCPUs.", "r²SCAN+SOC single point with band energies (6 atoms, 60 k-points, with a search for the band edges over many further k-points): 1.8 min on 16 vCPUs (AMD EPYC).", "Together these used 33 vCPU-minutes."]}}